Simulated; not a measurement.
{"series": "A metal's adatom takes a ligand from the terrace and desorbs (the metal and its face: W on W(110); the atoms of that element that it already has: 4; its other ligands, which are O atoms: 0; the atoms of that element on the cell's terrace: 1)", "what_changes": "the element that it takes", "about": "These values are gathered from the members' own records, and the series may have further members that aren't given here. A pair of members is compared in the methods that have both. The methods disagree on it if two put it in opposite orders, each by more than any stated margin, and it's otherwise too close to tell if one is within that margin. Signs are counted likewise. A percentage is null where the mean size is within the margin. Agreement between methods doesn't show that they're right.", "quantities": [{"quantity": "the reaction energy of the ligand's uptake, to the lowest adsorbed product found, in eV", "methods_and_checks": ["Plane-wave PAW DFT on slabs in the DFT code, with no zero-point terms. A learned potential proposed the structures, r²SCAN+rVV10 converged them, and any other method is a single point on those. This sort of step hasn't been checked against measurements. In a related check of 14 measured bonds of H, O, Cl and I atoms to metals, r²SCAN+rVV10 overbound by a mean 12% (28% in the four with a halogen), where RPBE erred by 5%. RPBE has no dispersion term, so can put a state that dispersion binds, as it does a large adsorbed molecule, far too high. The methods' agreement is therefore also counted without it."], "members": [{"member": "F", "note": "Its own record lists a doubt.", "r²SCAN+rVV10": 0.6, "rev-vdW-DF2": 0.57, "RPBE": 0.56}, {"member": "Cl", "note": "Its own record lists a doubt.", "r²SCAN+rVV10": 0.88, "rev-vdW-DF2": 0.84, "RPBE": 0.63}, {"member": "Br", "note": "Its own record lists a doubt. One of its adsorbed product's ligands still sits in a hollow of the terrace.", "r²SCAN+rVV10": 1.19, "rev-vdW-DF2": 1.14, "RPBE": 1.0}], "agreement": {"margin": 0.03, "all methods but RPBE": {"on_each_member's_sign": {"agree": 3, "disagree": 0}, "on_each_pair's_order": {"agree": 3, "disagree": 0}}, "all methods": {"on_each_member's_sign": {"agree": 3, "disagree": 0}, "on_each_pair's_order": {"agree": 3, "disagree": 0}}, "rev-vdW-DF2 against r²SCAN+rVV10": {"on_each_member's_sign": {"agree": 3, "disagree": 0}, "on_each_pair's_order": {"agree": 3, "disagree": 0}, "mean_difference": -0.04, "mean_absolute_difference_as_percent_of_the_mean_size": 4.5, "mean_absolute_difference_in_changes_between_members_as_percent_of_their_mean_size": 3.4}, "RPBE against r²SCAN+rVV10": {"on_each_member's_sign": {"agree": 3, "disagree": 0}, "on_each_pair's_order": {"agree": 3, "disagree": 0}, "mean_difference": -0.16, "mean_absolute_difference_as_percent_of_the_mean_size": 18.0, "mean_absolute_difference_in_changes_between_members_as_percent_of_their_mean_size": 35.6}}}, {"quantity": "the desorption energy of the lowest adsorbed product found, in eV", "methods_and_checks": ["Plane-wave PAW DFT on slabs in the DFT code, with no zero-point terms. A learned potential proposed the structures, r²SCAN+rVV10 converged them, and any other method is a single point on those. This sort of step hasn't been checked against measurements. In a related check of 14 measured bonds of H, O, Cl and I atoms to metals, r²SCAN+rVV10 overbound by a mean 12% (28% in the four with a halogen), where RPBE erred by 5%. RPBE has no dispersion term, so can put a state that dispersion binds, as it does a large adsorbed molecule, far too high. The methods' agreement is therefore also counted without it."], "members": [{"member": "F", "note": "Its own record lists a doubt.", "r²SCAN+rVV10": 4.32, "rev-vdW-DF2": 3.84, "RPBE": 2.35}, {"member": "Cl", "note": "Its own record lists a doubt.", "r²SCAN+rVV10": 6.13, "rev-vdW-DF2": 5.65, "RPBE": 3.55}, {"member": "Br", "note": "Its own record lists a doubt. One of its adsorbed product's ligands still sits in a hollow of the terrace.", "r²SCAN+rVV10": 6.7, "rev-vdW-DF2": 6.09, "RPBE": 3.82}], "agreement": {"margin": 0.03, "all methods but RPBE": {"on_each_member's_sign": {"agree": 3, "disagree": 0}, "on_each_pair's_order": {"agree": 3, "disagree": 0}}, "all methods": {"on_each_member's_sign": {"agree": 3, "disagree": 0}, "on_each_pair's_order": {"agree": 3, "disagree": 0}}, "rev-vdW-DF2 against r²SCAN+rVV10": {"on_each_member's_sign": {"agree": 3, "disagree": 0}, "on_each_pair's_order": {"agree": 3, "disagree": 0}, "mean_difference": -0.523, "mean_absolute_difference_as_percent_of_the_mean_size": 9.2, "mean_absolute_difference_in_changes_between_members_as_percent_of_their_mean_size": 5.5}, "RPBE against r²SCAN+rVV10": {"on_each_member's_sign": {"agree": 3, "disagree": 0}, "on_each_pair's_order": {"agree": 3, "disagree": 0}, "mean_difference": -2.48, "mean_absolute_difference_as_percent_of_the_mean_size": 43.3, "mean_absolute_difference_in_changes_between_members_as_percent_of_their_mean_size": 38.2}}}, {"quantity": "the reaction energy, to the product in the gas, in eV", "methods_and_checks": ["Plane-wave PAW DFT on slabs in the DFT code, with no zero-point terms. A learned potential proposed the structures, r²SCAN+rVV10 converged them, and any other method is a single point on those. This sort of step hasn't been checked against measurements. In a related check of 14 measured bonds of H, O, Cl and I atoms to metals, r²SCAN+rVV10 overbound by a mean 12% (28% in the four with a halogen), where RPBE erred by 5%. RPBE has no dispersion term, so can put a state that dispersion binds, as it does a large adsorbed molecule, far too high. The methods' agreement is therefore also counted without it."], "members": [{"member": "F", "note": "Its own record lists a doubt.", "r²SCAN+rVV10": 4.92, "rev-vdW-DF2": 4.4, "RPBE": 2.91}, {"member": "Cl", "note": "Its own record lists a doubt.", "r²SCAN+rVV10": 7.01, "rev-vdW-DF2": 6.49, "RPBE": 4.18}, {"member": "Br", "note": "Its own record lists a doubt. One of its adsorbed product's ligands still sits in a hollow of the terrace.", "r²SCAN+rVV10": 7.89, "rev-vdW-DF2": 7.23, "RPBE": 4.82}], "agreement": {"margin": 0.03, "all methods but RPBE": {"on_each_member's_sign": {"agree": 3, "disagree": 0}, "on_each_pair's_order": {"agree": 3, "disagree": 0}}, "all methods": {"on_each_member's_sign": {"agree": 3, "disagree": 0}, "on_each_pair's_order": {"agree": 3, "disagree": 0}}, "rev-vdW-DF2 against r²SCAN+rVV10": {"on_each_member's_sign": {"agree": 3, "disagree": 0}, "on_each_pair's_order": {"agree": 3, "disagree": 0}, "mean_difference": -0.567, "mean_absolute_difference_as_percent_of_the_mean_size": 8.6, "mean_absolute_difference_in_changes_between_members_as_percent_of_their_mean_size": 4.7}, "RPBE against r²SCAN+rVV10": {"on_each_member's_sign": {"agree": 3, "disagree": 0}, "on_each_pair's_order": {"agree": 3, "disagree": 0}, "mean_difference": -2.64, "mean_absolute_difference_as_percent_of_the_mean_size": 39.9, "mean_absolute_difference_in_changes_between_members_as_percent_of_their_mean_size": 35.7}}}]}